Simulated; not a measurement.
{"formula": "Ca11Si4O18S", "space_group": "I4/mmm", "property": "large polarons", "method": {"name": "r²SCAN, by Fröhlich's model and Feynman's solution of it, from the band masses, the Born charges and the vibrations at Γ", "program": "dft", "known_error": "In our tests on six simple semiconductors and halides, the electrons' coupling lay within 20% of the value that follows from measurements in five (listed by Devreese, arXiv:cond-mat/0004497) and was half of it in CuCl (whose measured phonon we took from memory), and holes, edges of d or f bands and compounds of Pb, Bi or Po weren't tested."}, "notes": ["Masses are in electron masses, at the polar phonons' energy from each band edge, and α is the Fröhlich coupling. The model leaves out short-range forces, which can trap a carrier whatever its α.", "Here k is in the reciprocal vectors of the cell that is given.", "The remaining notes are on the crystal's structure and ground state.", "A measured crystal that otherwise matches it is reported with a distortion to a lower symmetry, which the calculated one lacks.", "The gap in r²SCAN is typically 20 to 30% too narrow, by our tests."], "caution": "Some of these results are doubtful; see the notes after them.", "values": {"electron_frohlich_coupling": null, "electron_polaron_binding_meV": null, "electron_polaron_mass_m_e": null, "hole_frohlich_coupling": null, "hole_polaron_binding_meV": null, "hole_polaron_mass_m_e": null, "mean_longitudinal_polar_phonon_meV": null}, "structure": {"cell": {"a": 10.425, "c": 8.829}, "sites": [["Ca", "2a", 0, 0, 0], ["Ca", "4c", 0, 0.5, 0], ["Ca", "16n", 0, 0.2492, 0.3011], ["Si", "8h", 0.2107, 0.2107, 0], ["O", "4d", 0, 0.5, 0.25], ["O", "16l", 0.1813, 0.3642, 0], ["O", "16m", 0.1446, 0.1446, 0.149], ["S", "2b", 0, 0, 0.5]], "relaxed_in": "r²SCAN", "starting_structure": "a measured one from the Crystallography Open Database"}, "ground_state": {"method": "r²SCAN", "program": "dft", "energy_above_hull_meV_per_atom": 21, "magnetic_order": "none"}, "notes_on_the_results": {"notes": ["A vibration at Γ is imaginary, at 62i cm⁻¹, so the crystal would distort. That vibration's kinetic energy is 51% O and 46% Ca.", "ε∞ is 3.13. What follows is for the undistorted crystal, and leaves out any vibration that stays imaginary with the long wave's own field. By the others, 1/ε∞ − 1/ε₀, as a mean over directions, is 0.296. The longitudinal polar modes that screen most lie between 15 and 121 meV. One mean stands for them only roughly. Of all this, only ε∞ counts as a value.", "Electrons, at Γ: the conductivity mass is 0.47, and α uses ⟨√m⟩² = 0.47. Summed over the polar modes, α is 3.93, and with a mean phonon of 42 meV the length √(ħ/2mω) is 13.9 Å. The polaron is bound by 174 meV, and its mass is 1.2. None of these numbers for the electrons counts as a value, since the crystal would distort.", "Holes, at the zone-boundary point k = (1, 0, 0): the conductivity mass is 0.96, and α uses ⟨√m⟩² = 2.7. Summed over the polar modes, α is 9.42, and with a mean phonon of 42 meV the length √(ħ/2mω) is 5.8 Å. The polaron is bound by 516 meV, and its mass is 350. With the band's anisotropy, the coupling is taken to add to the polaron's mass as α = 12.64 would in a round band. By direction and band, the masses run from about 0.47 to 31 or more, so one mass stands for them only roughly. The polaron's binding and mass are unsure, since so strongly coupled a carrier may well trap itself and hop, which a large polaron's model doesn't describe. None of these numbers for the holes counts as a value, since the crystal would distort, and since in some directions their band turns back short of the energy at which its mass is fitted, which can make the conductivity mass several times too light.", "The remaining notes are on the crystal's structure and ground state.", "The crystal's relaxation began in space group I-4m2 with 34 atoms in the primitive cell, and ended within 0.03 Å of the higher symmetry of space group I4/mmm."]}, "run_times": {"this_property": ["r²SCAN DFPT Γ-point phonons, permittivity and Born charges with their ground state (34 atoms, 3×3×3 k-mesh, further k-points of its own for the field's response): 97 s on 16 vCPUs (AMD EPYC).", "r²SCAN single point with band energies, 2 runs (34 atoms, 3×3×3 k-mesh, bands at 49 k-points): 13 to 18 s each on 16 vCPUs (AMD EPYC).", "Together these used 34 vCPU-minutes."]}}